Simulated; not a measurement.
{"formula": "SrCaInAl", "space_group": "F-43m", "property": "optical response and colour of a metal", "method": {"name": "r²SCAN", "program": "dft", "known_error": "In our tests on 21 metals, its reflectance near 633 nm missed the measured one by 4 percentage points in the median, but by 19 to 28 in copper, TiN and AuAl₂, and in an earlier test by 38 in VN."}, "notes": ["The spectrum is that of independent particles, without local fields or spin–orbit coupling. The free electrons' damping isn't calculated, but taken as 0.1 eV. The transitions between bands are smeared by 0.1 eV, and their lifetimes, which would smooth peaks and dips, are left out.", "A reflectance is a flat surface's at normal incidence, and the colour is that of its mirror reflection in daylight. They and ε are means over polarisations. The film is free-standing and has that mean ε, and the sunlight is AM1.5G. The sphere is far smaller than the wavelength, and a value for a range is a mean over photon energy. The dip is the lowest clear local minimum from 390 to 750 nm, and its place is only rough.", "The lowest plasmon is taken as the first energy at which ε₁ rises through zero with an ε₂ under 2, or under 5 if that zero is sharp. The strongest peak of energy loss can lie far higher. Over 8 eV ε₁ often grazes zero, so the plasmon can be many eV wide, and another zero could have counted. Its energy hasn't been tested against measurement."], "structure": {"cell": {"a": 7.789}, "sites": [["Sr", "4a", 0, 0, 0], ["Ca", "4b", 0.5, 0.5, 0.5], ["In", "4c", 0.25, 0.25, 0.25], ["Al", "4d", 0.75, 0.75, 0.75]], "relaxed_in": "r²SCAN", "starting_structure": "a calculated one from the Alexandria database"}, "values": {"unscreened_plasma_energy_of_free_electrons_eV": 5.41, "lowest_plasmon_eV": 10.28, "interband_onset_eV": null, "reflectance_percent": {"450 nm": 62, "550 nm": 55, "633 nm": 63, "650 nm": 63}, "permittivity_at_633_nm": {"ε1": -8.3, "ε2": 13}, "dip_in_reflectance": {"wavelength_nm": 570, "reflectance_percent": 53}, "interband_ε2": {"0.5 eV": 16, "0.75 eV": 11, "1 eV": 12, "1.25 eV": 15, "1.5 eV": 19, "2 eV": 12, "3 eV": 6.6, "5 eV": 5.2}, "plasmonic_quality_−ε1/ε2_at_633_nm": 0.65, "colour_CIELAB": {"L*": 80, "a*": 4, "b*": -5, "C*": 6}, "sunlight_absorbed_by_an_opaque_piece_percent": 34, "daylight_through_a_10_nm_film_percent": 32, "absorption_of_a_small_sphere_in_water_um2_per_um3": {"400 to 700 nm": 23, "700 to 1350 nm": 7.1}, "mean_interband_ε2_from_800_to_2500_nm": 14}, "ground_state": {"method": "r²SCAN", "program": "dft", "energy_above_hull_meV_per_atom": 105, "magnetic_order": "none"}, "notes_on_the_results": {"notes": ["With the transitions between bands, the lowest plasmon lies at 10.28 eV, where the mean ε₁ rises through zero and ε₂, with the free electrons' part, is 0.32.", "Up to 8 eV, the mean ε₂ of the transitions between bands has local peaks of 19 at 1.5 eV and 5.3 at 4.9 eV. It is already over 1 at 0.3 eV, the lowest energy that is looked at, so no onset is given. A clear window, in which it stays under 1 just above the plasmon, is looked for only where the plasmon lies under 5 eV.", "The absorption of a small sphere of it in water has no strong, clear peak between 0.5 and 5 eV, but rises to 98 μm² per μm³ by 5 eV. The sphere's plasmon needs ε₁ near −3.5 and a small ε₂."]}, "run_times": {"this_property": ["r²SCAN single point with independent-particle optics (4 atoms, 8×8×8 k-mesh, 62 bands, k·p interpolation between the k-points): 37 s on 4 vCPUs (Intel Xeon)."]}}